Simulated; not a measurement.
{"formula": "PdReCl6", "space_group": "C2/m", "property": "magnetic ground state among collinear orders", "method": {"name": "r²SCAN+rVV10", "program": "dft", "known_error": "On insulators without a U in our tests, it told rightly whether a magnet has a net moment or is an antiferromagnet in 124 of 135, missed measured ordered moments by 0.4 μB on average, and gave an order to 9 of 22 that really have none. Its competing phases and elements may have used any of our builds. Put on one zero, their energies agreed within 0.13 meV per atom in nine of ten, but about one magnetic run in fifty ended in another state."}, "notes": ["The moments are spins alone, and a site's is that within a sphere whose radius is about 0.4 of its atom's shortest bond. That holds only a third to three quarters of a 4d or 5d ion's spin.", "A label such as Cl1 counts that element's sites, in the structure's order.", "The values with spin–orbit coupling rest on a further run, with no atom moved and the spins started along c. All the others leave it out.", "Without a U, the gap in r²SCAN+rVV10 of a compound with moments on an open d shell can be several times too narrow.", "The magnetic orders were compared without spin–orbit coupling, which is strong on Re, and can change which is lowest."], "caution": "Some of these results are doubtful; see the notes after them.", "values": {"magnetic_order": "antiferromagnetic", "kind_of_order_is_decided_in_this_method": true, "net_moment_μB_per_formula_unit": 0.0, "site_moments_μB": {"Re": [1.72, -1.72], "Cl1": [0.1, -0.1]}, "with_spin_orbit": {"sizes_of_spin_moments_μB": {"Re": 1.68}}, "without_it_on_the_same_k_points": {"sizes_of_spin_moments_μB": {"Re": 1.72}}, "list_of_orders": [{"order": "the ground state's order (spins opposed in half of the Re–Re pairs at 6.02 Å and all at 6.45 Å)", "energy_meV_per_magnetic_atom": -7.8}, {"order": "spins opposed in half of the Re–Re pairs at 6.02 Å and none at 6.45 Å", "energy_meV_per_magnetic_atom": -7.5}, {"order": "spins opposed in all of the Re–Re pairs at 6.02 Å and all at 6.45 Å", "energy_meV_per_magnetic_atom": -6.6}, {"order": "spins opposed in none of the Re–Re pairs at 6.02 Å and all at 6.45 Å", "energy_meV_per_magnetic_atom": -4.6}, {"order": "parallel spins", "energy_meV_per_magnetic_atom": 0}]}, "structure": {"cell": {"a": 6.394, "b": 10.206, "c": 6.836, "beta": 121.71}, "sites": [["Pd", "2a", 0, 0, 0], ["Re", "2c", 0, 0, 0.5], ["Cl", "4i", 0.4252, 0, 0.7141], ["Cl", "8j", 0.0057, 0.1595, 0.2458]], "relaxed_in": "r²SCAN+rVV10", "starting_structure": "a calculated one from the Alexandria database"}, "ground_state": {"method": "r²SCAN+rVV10", "program": "dft", "energy_above_hull_meV_per_atom": 43}, "notes_on_the_results": {"notes": ["By their coarse meshes of k-points, the list's energies can be several meV off.", "The crystal's relaxation moved far from the starting structure.", "Spins are opposed in half of the Re–Re pairs at 6.02 Å and in all at 6.39 Å. The spins form alternating (110) layers, 4.8 Å apart. With its spins parallel, the net moment is 3.00 μB per formula unit, which counts the spin outside the spheres too.", "This is the lowest state found from 11 collinear starts. The list's distances and energies, per Re, are from rougher runs with fewer k-points, on the structure relaxed from parallel spins. With the two compared states relaxed and with the full k-points, this state lies 7.8 meV per Re below parallel spins. The list leaves out further states, from −1.3 up."]}}